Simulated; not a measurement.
{"formula": "Rb3Ce(PO4)2", "space_group": "P-3m1", "property": "Bader charges", "method": {"name": "r²SCAN+U (U = 1 eV on Ce), with Bader's analysis of the density", "program": "our DFT code", "known_error": "In our tests on over 100 crystals, our DFT code's and VASP's mean charges of an element differed by 0.01 e in the median, and by about 0.3 e at most, in perchlorates, where our DFT code's match a calculation with all the electrons."}, "notes": ["A Bader charge is not an oxidation state: in a salt it's usually smaller, and in an alloy it also counts how the atoms share the space.", "Our own script averages the atoms' charges, and gives any maximum of the density on a bond between two like atoms of a non-metal or metalloid to those atoms.", "The remaining notes are on the crystal's structure and ground state.", "In our tests on UO₂, CeO₂ and CeF₃, the gap in r²SCAN+U was about 1 to 3 eV too narrow (against the measured gaps in Chen and Kaltsoyannis, J. Phys. Chem. C 126, 11426, 2022; Lukens et al., Chemical Science, 2023; and Itoh et al., Journal of Luminescence, 2009).", "r²SCAN+U can choose the wrong magnetic order, or give one to a crystal that really has none."], "caution": "The crystal's structure or ground state is in some doubt; see the notes after the results.", "values": {"mean_charges_e": {"Rb": 0.88, "Ce": 2.25, "P": 3.85, "O": -1.57}, "mean_basin_volumes_Å3": {"Rb": 25.8, "Ce": 18.0, "P": 2.8, "O": 17.4}}, "structure": {"cell": {"a": 5.85, "c": 8.099}, "sites": [["Rb", "1a", 0, 0, 0], ["Rb", "2d", "1/3", "2/3", 0.2585], ["Ce", "1b", 0, 0, 0.5], ["P", "2d", "1/3", "2/3", 0.7394], ["O", "2d", "1/3", "2/3", 0.9258], ["O", "6i", 0.1896, 0.8104, 0.671]], "relaxed_in": "r²SCAN+U (U = 1 eV on Ce)", "starting_structure": "a calculated one from the Alexandria database"}, "ground_state": {"method": "r²SCAN+U", "program": "our DFT code", "energy_above_hull_meV_per_atom": 0, "magnetic_order": "ferromagnetic", "kind_of_order_is_decided_in_this_method": false}, "notes_on_the_results": {"notes": ["The remaining notes are on the crystal's structure and ground state.", "The magnetic order is undecided, since the lowest states are too close to rank with confidence."]}, "run_times": {"this_property": ["Our DFT code, r²SCAN+U single point with Bader charges (14 atoms, 288 k-points, spin-polarised): 30 s on 16 vCPUs (Intel Xeon)."]}}